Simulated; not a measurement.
{"formula": "W3MoSe8", "space_group": "P-6m2", "property": "Seebeck coefficient against doping and temperature", "of": {"carriers": "electrons"}, "method": {"name": "Boltzmann equation at a constant relaxation time, on HSE06's bands with spin–orbit coupling, as our own script fitted them to its levels and r²SCAN's", "program": "The DFT code and BoltzTraP2 26.3.1", "known_error": "In our tests on 16 doped crystals with gaps under 1 eV in r²SCAN, it missed 66 measured coefficients by 20 μV/K in the median, and nine in ten by under 70. Our checks add no k-points between the lines that a note describes, so a value can occasionally be off by several times what they show, above all where many bands cross near an edge, as in a supercell."}, "notes": ["Each mass is that of one parabolic band with as many electrons and the same conductivity or Seebeck coefficient.", "The values without an axis are for grains of all orientations side by side.", "While one sign of carrier conducts, the coefficient depends on how the relaxation time changes with energy, and not on its length. The second set of values has scattering in proportion to the density of states, which in doped crystals missed measurements by more, nearly always falling short, and sometimes had the wrong sign.", "The highest power factor is sought among the dopings of 10¹⁷ to 10²¹ per cm³ that give the coefficient the carriers' own sign, and leave the Fermi level within 0.5 eV of the gap.", "Doping only moves the Fermi level in the static crystal's bands, which is crude at 10²¹ per cm³. Phonon drag and polarons are left out, and whether the crystal can be so doped or so heated isn't calculated."], "caution": "The crystal's structure or ground state is in some doubt; see the notes after the results.", "structure": {"cell": {"a": 3.301, "c": 26.27}, "sites": [["W", "1a", 0, 0, 0], ["W", "2h", "1/3", "2/3", 0.2502], ["Mo", "1b", 0, 0, 0.5], ["Se", "2g", 0, 0, 0.1868], ["Se", "2g", 0, 0, 0.3136], ["Se", "2h", "1/3", "2/3", 0.0634], ["Se", "2h", "1/3", "2/3", 0.4369]], "relaxed_in": "r²SCAN+rVV10", "starting_structure": "a calculated one from the Alexandria database"}, "values": {"net_doping_per_cm3": [1e+18, 1e+19, 1e+20, 1e+21], "seebeck_coefficient_microvolt_per_K": {"300 K": [-536, -343, -171, -47], "600 K": [-644, -446, -254, -96], "900 K": [-698, -504, -309, -136]}, "seebeck_coefficient_with_scattering_by_density_of_states_microvolt_per_K": {"300 K": [-423, -231, -90, -20], "600 K": [-556, -359, -179, -45], "900 K": [-618, -427, -236, -74]}, "seebeck_coefficient_by_axis_microvolt_per_K": {"a": {"300 K": [-533, -341, -173, -46], "600 K": [-645, -448, -256, -94], "900 K": [-698, -504, -309, -133]}, "c": {"300 K": [-562, -361, -155, null], "600 K": [-628, -430, -235, -123], "900 K": [-700, -504, -311, null]}}, "conductivity_over_relaxation_time_1e18_per_ohm_m_s": {"300 K": [0.051, 0.5, 4.6, 31], "600 K": [0.04, 0.4, 3.8, 30], "900 K": [0.034, 0.33, 3.3, 27]}, "conductivity_over_relaxation_time_by_axis_1e18_per_ohm_m_s": {"a": {"300 K": [0.069, 0.68, 6.1, 45], "600 K": [0.054, 0.54, 5.2, 41], "900 K": [0.046, 0.46, 4.5, 37]}, "c": {"300 K": [0.014, 0.14, 1.5, null], "600 K": [0.011, 0.11, 1.0, 6.6], "900 K": [0.0087, 0.087, 0.84, null]}}, "undoped_seebeck_coefficient_microvolt_per_K": {"600 K": -131, "900 K": -27}, "undoped_seebeck_coefficient_with_scattering_by_density_of_states_microvolt_per_K": {"600 K": 110, "900 K": 201}, "undoped_seebeck_coefficient_by_axis_microvolt_per_K": {"a": {"600 K": -93, "900 K": -1}, "c": {"600 K": -679, "900 K": -417}}, "undoped_conductivity_over_relaxation_time_1e18_per_ohm_m_s": {"600 K": 2.5e-05, "900 K": 0.0032}, "undoped_conductivity_over_relaxation_time_by_axis_1e18_per_ohm_m_s": {"a": {"600 K": 3.5e-05, "900 K": 0.0045}, "c": {"600 K": 4.8e-06, "900 K": 0.00058}}, "undoped_carriers_of_each_sign_per_cm3": {"600 K": 340000000000000.0, "900 K": 4.8e+16}, "fermi_level_above_the_conduction_band_bottom_eV": {"300 K": [-0.09, -0.03, 0.05, 0.2], "600 K": [-0.25, -0.13, 0.0, 0.18], "900 K": [-0.44, -0.26, -0.08, 0.16]}, "conductivity_mass_in_electron_masses": {"300 K": [0.56, 0.56, 0.62, 0.9], "600 K": [0.71, 0.71, 0.74, 0.95], "900 K": [0.84, 0.85, 0.87, 1.0]}, "seebeck_mass_in_electron_masses": {"300 K": [1.4, 1.4, 1.6, 1.6], "600 K": [1.6, 1.6, 1.6, 1.7], "900 K": [1.7, 1.7, 1.7, 1.8]}, "highest_power_factor_over_relaxation_time_1e10_W_per_m_K2_s": {"300 K": 14, "600 K": 31, "900 K": 50}, "doping_at_that_power_factor_per_cm3": {"300 K": 2e+20, "600 K": 4e+20, "900 K": 7e+20}, "seebeck_coefficient_at_that_power_factor_microvolt_per_K": {"300 K": -141, "600 K": -156, "900 K": -156}, "gap_of_these_bands_eV": 1.31}, "ground_state": {"method": "r²SCAN+rVV10", "program": "dft", "energy_above_hull_meV_per_atom": 1, "magnetic_order": "none"}, "notes_on_the_results": {"notes": ["The bands are r²SCAN's, corrected by a fit to HSE06's own levels at 35 k-points. Near the edges the fit misses a point that is left out of it by about 3 meV, on average.", "The bands have a gap of 1.31 eV, against a gap of 0.99 eV in r²SCAN with spin–orbit coupling.", "The sums count the calculated bands' states within 1.2 eV of the band edges, with BoltzTraP2's limit on the Fermi function's argument (fd._FD_XMAX) set to 60. For the second set, our script finds the mean squared velocity at each energy in bins of 0.005 meV, on up to eight randomly shifted k-meshes.", "BoltzTraP2 interpolated the bands from 207 k-points that symmetry leaves distinct, and misses further points near the edges by about 2 meV. The crystal's lattice planes lie up to 26.3 Å apart, so each k-point near a band edge was put on a line of 16 across the zone, at right angles to those planes. As a check, the sums were repeated with lines of half as many, and with a Fourier series that is smoother from one line to the next, each time with other random shifts. That changes the given tables of Seebeck coefficients and conductivities by 5% or less, with a coefficient's size taken as at least 86 μV/K and at most 500. Any that it changes by over 5%, or doesn't give, is null, as is an axis's coefficient wherever its conductivity is. So is any mass or power factor that rests on one, or itself changes by over 10%, or whose best doping isn't settled.", "The undoped values hang on the gap, and the coefficient above all on the assumption that electrons and holes have the same relaxation time. At 600 and 900 K the two sets disagree even in its sign, so the bands alone don't settle it. At 600 and 900 K they hold only for a perfect crystal, since a real one's defects can outnumber so few carriers. At 300 K so few carriers cross the gap that they aren't given.", "The remaining notes are on the crystal's structure and ground state.", "The crystal's relaxation began in space group P3m1 with 12 atoms in the primitive cell, and ended within 0.03 Å of the higher symmetry of space group P-6m2.", "At its size, the gap in r²SCAN+rVV10 is typically 20 to 40% too narrow, by our tests, and can be under half the real one."]}, "run_times": {"this_property": ["r²SCAN single point, 2 runs (12 atoms): 9 s (49 k-points) and 20 s (242 k-points) on 4 vCPUs (AMD EPYC).", "r²SCAN single point with band energies, 2 runs (12 atoms, 49 k-points): 17 s (bands at 18 k-points) and 22 s (bands at 47 k-points) on 4 vCPUs (AMD EPYC).", "r²SCAN+SOC single point with band energies, 5 runs (12 atoms, 49 k-points): from 20 s (bands at 10 k-points) to 3.0 min (bands at 78 k-points) on 16 vCPUs, summing to 7.1 min.", "r²SCAN+SOC single point with band energies (12 atoms, 49 k-points, bands at 5 k-points): 38 s on 4 vCPUs (AMD EPYC).", "Gaussian-process model of a hybrid's correction to the bands, 3 runs: 1 to 2 s each on 4 vCPUs (AMD EPYC), summing to 5 s.", "HSE06+SOC single point with band energies, 5 runs (12 atoms, 25 k-points, bands at 6 k-points, light settings): 2.1 to 2.5 min each on 32 vCPUs (AMD EPYC), summing to 12 min.", "BoltzTraP2, band interpolation and Boltzmann transport, 3 runs (12 atoms, 20 bands): from 20 s (115 irreducible k-points) to 83 s (207 irreducible k-points) on 4 vCPUs (AMD EPYC), summing to 2.8 min.", "Together these used 8.5 vCPU-hours."]}}